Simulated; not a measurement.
{"step": "COOH* → CO2* + H*", "face": "NbSi₂(10-12)", "about": "Part of a network of reactions for the thermal atomic layer deposition of NbSi2 on itself. The slab was cut from the crystal at rev-vdW-DF2's lattice (a = 4.810, c = 6.607 Å), and is 7.6 Å thick, with its lowest 52% of atoms held and Si outermost. In rev-vdW-DF2 it had the lowest surface energy, by only 1 to 3%, of 24 endings of 6 low-index faces that aren't polar, each in its smallest cell, at chemical potentials midway between those of the film's equilibria with its two neighbouring solids. In rev-vdW-DF2's tests of this slab with Cl, CO and an adatom, a finer k-mesh than the energies' moved an energy of adsorption by up to 0.006 eV (0.5%), a wider cell (where the site was the same) by 0.01 eV (1.0%), and more held layers by 0.03 eV (2.5%), where the percentages are of those energies' mean size.", "method": "Plane-wave PAW DFT in our DFT code. rev-vdW-DF2 made the structures and vibrations, from starts that learned potentials proposed, and r²SCAN+rVV10, optB88-vdW and RPBE are single points on those structures. optB88-vdW is close kin to rev-vdW-DF2, so their agreement shows little, and RPBE has no dispersion, so it binds large fragments too weakly. A star marks what is adsorbed. Each fragment is alone in its cell on a clean face, where a film that grows is crowded and rough. Energies are electronic, with no zero-point energy unless they say so. The slab is Nb27Si60, with its lowest 45 atoms held, in a cell of 1.53 nm² by 22.5 Å, with a dipole correction. Its k-mesh is 2×2 shifted for structures and 3×3 shifted for energies, which are extrapolated from a Gaussian smearing of 0.2 eV. Each energy had a search for lower electronic states. rev-vdW-DF2's also tested for a magnet, and the other methods have spin only where it found one. Wavenumbers are with the slab held still, so by the reduced mass the stretch of a bond to one of its atoms is too low, by up to about half where that atom is much the lighter. Reactants and products are each at their lowest found, and apart, from runs that aren't among those timed here. Atoms count as bonded within 1.22 times the sum of their covalent radii plus 0.1 Å, and hollows of different stacking aren't told apart.", "search": "The learned potential PET-MAD began 18 scans and 40 guesses with the bonds half made, and refined the lowest, which it also tried at 24 other places. Another learned potential climbed from 32 copies of the lowest tops. DFT tried 2 of the lowest paths, and a lower one may exist. Moves between sites and conformers are taken to be faster than the step. One calculator jumped between all these structures, which is the likely cause of any warning on its trajectory's energy.", "known_errors": ["Against 15 barriers of small molecules on Ru, Rh, Ir and NiAl, derived from measurements (three are those of functionals that match molecular beams, one of them RPBE), the mean absolute error was 0.41 eV (46% of the mean size) in rev-vdW-DF2, 0.50 (55%) in r²SCAN+rVV10, 0.35 (39%) in optB88-vdW and 0.16 (18%) in RPBE. On average rev-vdW-DF2 put the 7 from the gas 0.56 eV (77%) too low, the 5 splittings on the surface 0.29 eV (31%) too low and the 3 recombinations 0.28 eV (22%) too high. In rev-vdW-DF2, 29 differences between them of over 0.2 eV (0.87 on average) were 58% off, and 86% had the right sign. So rev-vdW-DF2 missed our pass mark (0.2 eV and 25%, with differences under 50% off and 85% right in sign). RPBE met it. Trends between faces are barely tested. No measured case had a halogen, a precursor or a large ligand, or was on Mo or a silicide.", "A random 162 steps were searched again on PET-MAD alone, about three times as hard and from another seed. In rev-vdW-DF2 its top was over 0.1 eV lower (about 14% of a typical barrier) in 24, and that much higher in 11. Only 10 of the lower ones were converged saddles that lead to the products, and those were at most 0.5 eV lower.", "As a test of the program alone, VASP made r²SCAN+rVV10 single points on the same structures for 1099 steps of smaller fragments without spin. Its barriers differed from our DFT code's by a mean 0.004 eV (0.6% of their mean size), and by at most 0.03."], "outcome": "The top is a saddle that was converged on DFT's forces, with a negative curvature along its mode. DFT relaxations from its two sides gave the structures before and after it. Those could stop at 0.05 eV/Å, so either may be a shelf and no true minimum.", "top_above_the_reactants_eV": {"rev-vdW-DF2": 0.78, "r²SCAN+rVV10": 0.86, "optB88-vdW": 0.75, "RPBE": 0.81, "range": "0.11 eV, 14% of their mean size (0.11 eV without RPBE)"}, "reaction_energy_eV": {"rev-vdW-DF2": -0.24, "r²SCAN+rVV10": -0.27, "optB88-vdW": -0.36, "RPBE": -0.16, "range": "0.20 eV, 78% of their mean size (0.12 eV without RPBE)", "signs": "agree"}, "rates": {"about": "By transition-state theory, at kT/h over the highest in free energy of the top and the two sides, with no tunnelling, diffusion or count of equivalent paths. Where two fragments meet, a constant is per site, and is to be multiplied by both coverages. The adsorbate's atoms vibrate harmonically on a rigid slab, with imaginary modes and those under 50 cm⁻¹ raised to that, which understates the entropy of what is loosely bound.", "°C": [200, 300, 400], "forward": {"rev-vdW-DF2_zero_point_change_to_the_top_eV": -0.2, "rev-vdW-DF2_prefactor_over_the_top_at_300_°C_per_s": "6.1e+12", "log10_rate_constant_per_s": {"rev-vdW-DF2": [6.6, 7.7, 8.5], "r²SCAN+rVV10": [5.7, 7.0, 7.9], "optB88-vdW": [6.8, 7.9, 8.7], "RPBE": [6.2, 7.4, 8.2], "range": [1.1, 0.9, 0.8], "range_without_RPBE": [1.1, 0.9, 0.8]}}, "backward": {"rev-vdW-DF2_zero_point_change_to_the_top_eV": -0.05, "rev-vdW-DF2_prefactor_over_the_top_at_300_°C_per_s": "4.4e+12", "log10_rate_constant_per_s": {"rev-vdW-DF2": [2.3, 4.2, 5.4], "r²SCAN+rVV10": [1.3, 3.3, 4.7], "optB88-vdW": [1.4, 3.4, 4.8], "RPBE": [2.8, 4.6, 5.8], "range": [1.5, 1.3, 1.1], "range_without_RPBE": [1.0, 0.9, 0.7]}}}, "in_rev-vdW-DF2": {"apart": {"COOH*": "O to 1 Si; C to 1 Nb", "H*": "H to 1 Nb and 1 Si", "CO2*": "C to 1 Si; O to 2 Nb"}, "along_the_path": {"before": {"eV_against_the_top_on_the_structures_mesh": -0.77, "parting_O3–H4_Å": 0.98, "bonded": "O to 1 Si; C to 1 Nb"}, "top": {"eV_against_the_top_on_the_structures_mesh": 0.0, "parting_O3–H4_Å": 1.46, "bonded": "O to 1 Si; C to 1 Nb; H to 1 Si"}, "after": {"eV_against_the_top_on_the_structures_mesh": -0.78, "parting_O3–H4_Å": 3.78, "bonded": "O to 1 Si; C to 1 Nb and 1 Si; H to 1 Nb and 1 Si"}}, "at_the_top": {"bonds_to_the_slab_Å": {"O1–Si(s)": [1.73], "C2–Nb(s)": [2.29], "H4–Si(s)": [1.68]}, "own_bonds_Å": {"O1–C2": 1.36, "C2–O3": 1.25}, "bader_charge_e": -1.38, "bader_charges_e": {"O1": -1.31, "C2": 1.06, "O3": -1.06, "H4": -0.06}, "work_function_eV": {"clean": 4.98, "with_it": 5.27}, "d_band_centre_of_the_bonded_atoms_when_clean_eV": 0.61, "largest_move_of_a_slab_atom_Å": 0.16, "wavenumbers_cm-1": "1133i 91 169 224 334 448 467 672 772 1009 1168 1507", "structure_Å": "O1 0.00 0.00 1.14; C2 -0.67 -1.16 0.87; O3 -1.36 -1.63 1.80; H4 -2.24 -2.57 1.13; Si(s) 0.59 0.55 -0.39; Nb(s) -0.32 -2.07 -1.21; Si(s) -2.75 -3.19 -0.34"}}, "doubts": ["Some of these results are doubtful; see the notes after them."], "notes_on_the_results": {"doubts": ["CO2* moves an atom of the slab by 1.4 Å, so it doesn't simply lie on the face as that was cut."]}, "run_times": ["a search for a fragment's poses with the learned potential PET-MAD (91 atoms): 603 s on 16 vCPUs (AMD EPYC).", "a search for a step's saddles with the learned potential PET-MAD (91 atoms): 824 s on 16 vCPUs (Intel Xeon).", "rev-vdW-DF2 search for a saddle and its ends in our DFT code, with the learned potential PET-MAD choosing the steps (91 atoms): 773 s on 16 vCPUs (AMD EPYC).", "rev-vdW-DF2 relaxation of a slab in our DFT code (87 atoms): 33 s on 16 vCPUs (AMD EPYC).", "rev-vdW-DF2 single point on a slab in our DFT code, with a search for lower electronic states, 3 runs (87 to 91 atoms): 16 to 269 s each on 16 vCPUs (AMD EPYC, Intel Xeon).", "r²SCAN+rVV10 single point on a slab in our DFT code, with a search for lower electronic states, 2 runs (87 to 91 atoms): 126 to 224 s each on 16 vCPUs (AMD EPYC, Intel Xeon).", "optB88-vdW single point on a slab in our DFT code, with a search for lower electronic states, 2 runs (87 to 91 atoms): 36 to 44 s each on 16 vCPUs (AMD EPYC).", "RPBE single point on a slab in our DFT code, with a search for lower electronic states, 2 runs (87 to 91 atoms): 31 to 111 s each on 16 vCPUs (AMD EPYC, Intel Xeon).", "searches for saddles and their ends with a learned potential, and not DFT (91 atoms): 6 s on one shared H100.", "rev-vdW-DF2 force constants of an adsorbate by finite differences in our DFT code (91 atoms): 486 s on 16 vCPUs (Intel Xeon)."]}